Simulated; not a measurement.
{"formula": "ScRhO3", "space_group": "Cmcm", "property": "spin–orbit splittings at the band edges", "method": {"name": "r²SCAN with spin–orbit coupling", "program": "dft", "known_error": "In our tests on 11 semiconductors with no atom heavier than tellurium, r²SCAN's split-off energies were typically 5% under the measured ones (in Carrier and Wei, arXiv:cond-mat/0403409), while its gaps are usually too narrow, and its spin splittings have had only one test against measurement (Sakano et al., arXiv:1205.3005)."}, "notes": ["The bands, and so the gap, were made self-consistent with spin–orbit coupling, with no atom moved.", "The crystal has an inversion, which with time reversal keeps every level twofold, so no band's spins are split.", "Coordinates of k are in the reciprocal axes of the conventional cell.", "The remaining notes are on the crystal's structure and ground state.", "In our tests on compounds of Rh, Ir, Pd, Pt or Au with oxygen or a halogen, the gap in r²SCAN was typically 30 to 50% narrower than HSE06's, which may itself be too wide."], "caution": "The crystal's structure or ground state is in some doubt; see the notes after the results.", "values": {"r²SCAN_gap_without_the_coupling_eV": 1.67, "r²SCAN_gap_with_the_coupling_eV": 1.66, "valence_top_at": "near k = (0.42, 1, 0)", "conduction_bottom_at": "Γ", "valence_spin_splitting_meV": 0, "valence_spin_splitting_coefficient_α_eV_Å": 0, "conduction_spin_splitting_meV": 0, "conduction_spin_splitting_coefficient_α_eV_Å": 0}, "structure": {"cell": {"a": 3.039, "b": 9.497, "c": 6.979}, "sites": [["Sc", "4c", 0, 0.2472, 0.25], ["Rh", "4a", 0, 0, 0], ["O", "4c", 0, 0.8968, 0.25], ["O", "8f", 0, 0.3586, 0.5549]], "relaxed_in": "r²SCAN", "starting_structure": "a calculated one from the Alexandria database"}, "ground_state": {"method": "r²SCAN", "program": "dft", "energy_above_hull_meV_per_atom": 42, "magnetic_order": "none"}, "notes_on_the_results": {"notes": ["Without the coupling, neither edge is a threefold level that lies clear of the other bands, so no split-off energy is given.", "The remaining notes are on the crystal's structure and ground state.", "Another structure of this formula, one from the Materials Project in space group P2_1/c, lies 40 meV per atom below the crystal."]}, "run_times": {"this_property": ["r²SCAN+SOC single point with band energies (10 atoms, 96 k-points, with a search for the band edges over many further k-points): 12 s on 16 vCPUs (Intel Xeon)."]}}